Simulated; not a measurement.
{"formula": "CaLaCr2O6", "space_group": "Pmn2_1", "property": "band gap and magnetic moments under pressure", "method": {"name": "r²SCAN+U (U = 1 eV on Cr), from cells of slightly less and more volume with the shape and atoms relaxed, at 0 K", "program": "dft", "known_error": "In our tests of r²SCAN on nine mostly stiff crystals without moments, the gap's dE/d ln V was on average 1.0 eV from the measured one and its dE/dP 7 meV per GPa, though a soft crystal's error per GPa can be many times that, and those tests say nothing of a magnet's slopes."}, "notes": ["The remaining notes are on the crystal's structure and ground state.", "In our tests on oxides, the gap in r²SCAN with a U missed measured ones by 0.5 eV on average, and was about as often too wide as too narrow.", "r²SCAN+U can choose the wrong magnetic order, or give one to a crystal that really has none."], "caution": "The crystal's structure or ground state is in some doubt; see the notes after the results.", "structure": {"cell": {"a": 7.723, "b": 5.372, "c": 5.375}, "sites": [["Ca", "2a", 0, 0.2157, 0], ["La", "2a", 0, 0.7287, 0.4919], ["Cr", "4b", 0.2496, 0.2512, 0.4942], ["O", "2a", 0, 0.2602, 0.5642], ["O", "2a", 0, 0.764, 0.9352], ["O", "4b", 0.2132, 0.4653, 0.2083], ["O", "4b", 0.2189, 0.9705, 0.2732]], "relaxed_in": "r²SCAN+U (U = 1 eV on Cr)", "starting_structure": "a calculated one from the Materials Project"}, "values": {"gap_slope_with_pressure_meV_per_GPa": -10.4, "gap_slope_with_log_volume_eV": 1.99, "least_direct_gap_slope_with_log_volume_eV": 1.84, "log_moment_slope_with_log_volume": 0.27, "hydrostatic_bulk_modulus_GPa": 191}, "ground_state": {"method": "r²SCAN+U", "program": "dft", "energy_above_hull_meV_per_atom": 23, "band_gap_eV": 0.28, "magnetic_order": "antiferromagnetic"}, "notes_on_the_results": {"notes": ["With 1% less and more volume (steps of 0.01 in ln V), and the shape and atoms relaxed, in the same magnetic order, the pressure changes by +1.95 and −1.87 GPa, which is a bulk modulus of 191 GPa. Each 1% of volume changes a by 0.38%, b by 0.34% and c by 0.28%.", "The r²SCAN+U gap changes by −20 meV when squeezed and by +20 meV when stretched, so dE/d ln V is 1.99 eV and dE/dP is −10.4 meV per GPa.", "The least direct gap changes by −18 meV when squeezed and by +19 meV when stretched, so its dE/d ln V is 1.84 eV and its dE/dP is −9.6 meV per GPa.", "The integral of the spin density's size, which is 0.52 μB per atom, changes by −0.27% when squeezed and by +0.28% when stretched, so d ln m/d ln V is 0.27.", "The remaining notes are on the crystal's structure and ground state.", "In its magnetic order, a distortion strains the crystal by up to 0.7% and shifts atoms by up to 0.03 Å, which is averaged out in the structure that is given."]}, "run_times": {"this_property": ["r²SCAN+U relaxation in a fixed cell, 9 runs (40 atoms, 96 k-points, spin-polarised): from 1.9 min (5 steps) to 4.0 min (6 steps) on 16 vCPUs (AMD EPYC), summing to 27 min.", "r²SCAN+U single point with band energies, 3 runs (40 atoms, 96 k-points, bands at 116 k-points, spin-polarised): 2.6 to 2.9 min each on 16 vCPUs (AMD EPYC), summing to 8.4 min.", "Together these used 9.4 vCPU-hours."]}}